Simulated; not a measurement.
{"series": "Scattering at the faces of Ru (hcp), flat and bare", "what_changes": "the face", "about": "These values are gathered from the members' own records, and the series may have further members that aren't given here. A pair of members is compared in the methods that have both. The methods disagree on it if two put it in opposite orders, each by more than any stated margin, and it's otherwise too close to tell if one is within that margin. Signs are counted likewise. A percentage is null where the mean size is within the margin. Agreement between methods doesn't show that they're right.", "quantities": [{"quantity": "drift_lost", "methods_and_checks": ["Plane-wave PAW DFT in the DFT code gave the probabilities with which the face reflects each Bloch state at the Fermi level of a half-infinite crystal into each other one. Boltzmann's equation then gave what that costs a current along the face, with the crystal's own band velocities and one mean free path for all states. Nothing is fitted. Each face is flat, and was relaxed in r²SCAN in its smallest repeat. All methods share those structures. Faces and their endings were chosen by their geometry, and not by their energies. drift_lost is 0 for a face that keeps every electron's velocity along it, and 1 for a diffuse one, and it passes 1 where electrons are turned back. One minus it is the specularity that gives a thick film the same resistivity under Fuchs' boundary condition on this crystal's own Fermi surface. That isn't the one that the free-electron formula would fit, nor the share that keeps its wavevector. The added resistivity times the thickness is for one such face on a film that is much thicker than the mean free path, and doesn't depend on that path. Both are means over the current's directions in the face, unless one is named. A point defect's cross-section is the rise in drift_lost over the flat bare face's, times the area for each defect. The atoms are frozen. Left out are roughness on scales beyond the cell, any conduction by surface states or by a covering layer itself, collisions while an electron lingers at the face, and a thin film's own quantised bands. This method missed its lab check. The main method differed from 14 measured rises in resistivity of thin single-crystal films, of 6 elemental metals, by a factor of 1.8 on average (all too low), with a guessed roughness or cover and the other face diffuse. In the one magnet it was over fourfold too low. It differed from 12 measured effects of covering or roughening a face by a factor of 2.0 on average, and on differences between one metal's covers did hardly better than predicting none. Nearly all of those measurements are from one laboratory. No compound has a firm check. Earlier calculations of scattering at faces missed too. For adsorbates in eight small cells, a cutoff of 570 eV, a thicker slab and a denser self-consistent mesh each moved drift_lost by at most 1.5%, four times the summed k-points by at most 3% (but one bare face's by 7%), and a deeper and finer relaxation by at most 6%. Cells 1.5 times as wide moved it by at most 3% for four rough faces and by +13% for an oxidised one, and raised four lone adsorbates' cross-sections by 0 to 23%. A smearing of 0.2 eV can itself change a face's reflections. Quantum wave packets, in tight-binding models fitted to DFT, were run on wide unrelaxed films 4 to 10 nm thick, with a lifetime of 15 fs. Their rise over the bulk's resistivity was the following multiple of this model's for the same finite film: 1.07 to 1.4 for rough Cu(111) and Cu(100), 1.4 to 1.6 for rough Rh(111), 1.6 to 2.4 for rough Mo(100), 0.8 to 0.9 for flat Cu(111), 1.2 to 1.3 for flat Rh(111), and 1.6 to 1.9 for flat Mo(100). On flat Cu(100) they gave a rise of 2 to 4%, where this model gives under 0.5%."], "members": [{"member": "Ru(0001)", "r²SCAN": 0.034, "PBEsol": 0.033, "LAK": 0.035}, {"member": "Ru(10-10), ending in Ru that lies 0.78 Å above the next layer", "r²SCAN": 0.44, "PBEsol": 0.436, "LAK": 0.441}, {"member": "Ru(10-10), ending in Ru that lies 1.56 Å above the next layer", "r²SCAN": 0.3, "PBEsol": 0.298, "LAK": 0.296}, {"member": "Ru(10-11), ending in Ru that lies 0.34 Å above the next layer", "r²SCAN": 0.52, "PBEsol": 0.517, "LAK": 0.521}, {"member": "Ru(10-11), ending in Ru that lies 1.71 Å above the next layer", "r²SCAN": 0.435, "PBEsol": 0.434, "LAK": 0.433}, {"member": "Ru(10-12), ending in Ru that lies 0.53 Å above the next layer", "r²SCAN": 0.77, "PBEsol": 0.764, "LAK": 0.772}, {"member": "Ru(11-20)", "r²SCAN": 0.639, "PBEsol": 0.633, "LAK": 0.66}, {"member": "Ru(11-21)", "r²SCAN": 0.655, "PBEsol": 0.652, "LAK": 0.659}, {"member": "Ru(10-13), ending in Ru that lies 0.20 Å above the next layer", "r²SCAN": 0.611, "PBEsol": 0.609, "LAK": 0.608}, {"member": "Ru(11-22)", "r²SCAN": 0.765, "PBEsol": 0.761, "LAK": 0.765}], "agreement": {"margin": 0.02, "all methods": {"on_each_member's_sign": {"agree": 10, "disagree": 0}, "on_each_pair's_order": {"agree": 42, "disagree": 0, "too_close_to_tell": 3}}, "PBEsol against r²SCAN": {"on_each_member's_sign": {"agree": 10, "disagree": 0}, "on_each_pair's_order": {"agree": 42, "disagree": 0, "too_close_to_tell": 3}, "mean_difference": -0.0032, "mean_absolute_difference_as_percent_of_the_mean_size": 0.6, "mean_absolute_difference_in_changes_between_members_as_percent_of_their_mean_size": 0.8}, "LAK against r²SCAN": {"on_each_member's_sign": {"agree": 10, "disagree": 0}, "on_each_pair's_order": {"agree": 42, "disagree": 0, "too_close_to_tell": 3}, "mean_difference": 0.0021, "mean_absolute_difference_as_percent_of_the_mean_size": 0.8, "mean_absolute_difference_in_changes_between_members_as_percent_of_their_mean_size": 2.5}}}, {"quantity": "one face's added resistivity times the film's thickness, in µΩ cm nm", "methods_and_checks": ["Plane-wave PAW DFT in the DFT code gave the probabilities with which the face reflects each Bloch state at the Fermi level of a half-infinite crystal into each other one. Boltzmann's equation then gave what that costs a current along the face, with the crystal's own band velocities and one mean free path for all states. Nothing is fitted. Each face is flat, and was relaxed in r²SCAN in its smallest repeat. All methods share those structures. Faces and their endings were chosen by their geometry, and not by their energies. drift_lost is 0 for a face that keeps every electron's velocity along it, and 1 for a diffuse one, and it passes 1 where electrons are turned back. One minus it is the specularity that gives a thick film the same resistivity under Fuchs' boundary condition on this crystal's own Fermi surface. That isn't the one that the free-electron formula would fit, nor the share that keeps its wavevector. The added resistivity times the thickness is for one such face on a film that is much thicker than the mean free path, and doesn't depend on that path. Both are means over the current's directions in the face, unless one is named. A point defect's cross-section is the rise in drift_lost over the flat bare face's, times the area for each defect. The atoms are frozen. Left out are roughness on scales beyond the cell, any conduction by surface states or by a covering layer itself, collisions while an electron lingers at the face, and a thin film's own quantised bands. This method missed its lab check. The main method differed from 14 measured rises in resistivity of thin single-crystal films, of 6 elemental metals, by a factor of 1.8 on average (all too low), with a guessed roughness or cover and the other face diffuse. In the one magnet it was over fourfold too low. It differed from 12 measured effects of covering or roughening a face by a factor of 2.0 on average, and on differences between one metal's covers did hardly better than predicting none. Nearly all of those measurements are from one laboratory. No compound has a firm check. Earlier calculations of scattering at faces missed too. For adsorbates in eight small cells, a cutoff of 570 eV, a thicker slab and a denser self-consistent mesh each moved drift_lost by at most 1.5%, four times the summed k-points by at most 3% (but one bare face's by 7%), and a deeper and finer relaxation by at most 6%. Cells 1.5 times as wide moved it by at most 3% for four rough faces and by +13% for an oxidised one, and raised four lone adsorbates' cross-sections by 0 to 23%. A smearing of 0.2 eV can itself change a face's reflections. Quantum wave packets, in tight-binding models fitted to DFT, were run on wide unrelaxed films 4 to 10 nm thick, with a lifetime of 15 fs. Their rise over the bulk's resistivity was the following multiple of this model's for the same finite film: 1.07 to 1.4 for rough Cu(111) and Cu(100), 1.4 to 1.6 for rough Rh(111), 1.6 to 2.4 for rough Mo(100), 0.8 to 0.9 for flat Cu(111), 1.2 to 1.3 for flat Rh(111), and 1.6 to 1.9 for flat Mo(100). On flat Cu(100) they gave a rise of 2 to 4%, where this model gives under 0.5%."], "members": [{"member": "Ru(0001)", "r²SCAN": 0.24, "PBEsol": 0.24, "LAK": 0.25}, {"member": "Ru(10-10), ending in Ru that lies 0.78 Å above the next layer", "r²SCAN": 2.98, "PBEsol": 2.95, "LAK": 2.98}, {"member": "Ru(10-10), ending in Ru that lies 1.56 Å above the next layer", "r²SCAN": 2.03, "PBEsol": 2.02, "LAK": 2.0}, {"member": "Ru(10-11), ending in Ru that lies 0.34 Å above the next layer", "r²SCAN": 4.69, "PBEsol": 4.68, "LAK": 4.68}, {"member": "Ru(10-11), ending in Ru that lies 1.71 Å above the next layer", "r²SCAN": 3.92, "PBEsol": 3.93, "LAK": 3.89}, {"member": "Ru(10-12), ending in Ru that lies 0.53 Å above the next layer", "r²SCAN": 7.65, "PBEsol": 7.63, "LAK": 7.66}, {"member": "Ru(11-20)", "r²SCAN": 4.92, "PBEsol": 4.89, "LAK": 5.07}, {"member": "Ru(11-21)", "r²SCAN": 5.66, "PBEsol": 5.66, "LAK": 5.68}, {"member": "Ru(10-13), ending in Ru that lies 0.20 Å above the next layer", "r²SCAN": 5.86, "PBEsol": 5.86, "LAK": 5.82}, {"member": "Ru(11-22)", "r²SCAN": 7.48, "PBEsol": 7.47, "LAK": 7.46}], "agreement": {"margin": 0.3, "all methods": {"on_each_member's_sign": {"agree": 9, "disagree": 0, "too_close_to_tell": 1}, "on_each_pair's_order": {"agree": 42, "disagree": 0, "too_close_to_tell": 3}}, "PBEsol against r²SCAN": {"on_each_member's_sign": {"agree": 9, "disagree": 0, "too_close_to_tell": 1}, "on_each_pair's_order": {"agree": 42, "disagree": 0, "too_close_to_tell": 3}, "mean_difference": -0.01, "mean_absolute_difference_as_percent_of_the_mean_size": 0.3, "mean_absolute_difference_in_changes_between_members_as_percent_of_their_mean_size": 0.6}, "LAK against r²SCAN": {"on_each_member's_sign": {"agree": 9, "disagree": 0, "too_close_to_tell": 1}, "on_each_pair's_order": {"agree": 42, "disagree": 0, "too_close_to_tell": 3}, "mean_difference": 0.006, "mean_absolute_difference_as_percent_of_the_mean_size": 0.7, "mean_absolute_difference_in_changes_between_members_as_percent_of_their_mean_size": 1.9}}}]}